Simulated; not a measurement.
{"material": "amorphous Hf₈₁Ti₁₉ oxide", "family": "amorphous high-κ oxides", "design": {"base": "Hf", "second": "Ti", "second_percent": 19, "third": null, "third_percent": 0, "fourth": null, "fourth_percent": 0, "nitrogen": 0}, "nominal_atomic_percent": {"Hf": 27.0, "O": 66.67, "Ti": 6.33}, "method": "One cell of this glass, which learned potentials quenched from the melt and DFT then relaxed. One cell's values scatter about the glass's. Springs kept the hot anions from pairing. So fast a quench leaves more disorder than a real glass has, and the composition may really crystallise or unmix. VASP then calculated the cells in r²SCAN+rVV10 at one k-point, without spin. A cell counts as relaxed if no force is over 0.15 eV/Å. A learned potential proposes how the ions follow a strain or a field, and directions in which it slides are pinned. That can leave one cell's modulus a fifth too high. The moduli are Voigt's averages, an upper bound. Neighbours are counted within 1.32 times the cation's usual distance to its three nearest anions, and their means are over the cations. The mean bond length averages each kind of bond's median. The formation energy is from the elements' crystals and molecules, whose runs had their own cutoff and k-meshes, with no correction. The electrons' responses are plain r²SCAN's. The spectrum is of independent electrons on a finer mesh, with the empty bands raised by HSE06's shift. Tauc's line is fitted where α is 30,000 to 200,000 per cm, and no gap is given where it ends well below the cells' lowest transitions. The index is at 633 nm, from ε∞ in a finite field, with that spectrum's dispersion.", "check_against_measurements": {"summary": "Against measurements on dense films and bulk glasses of oxides and oxynitrides, this method's mean error, and its root-mean-square error in a change, were: density 1% low and 5% (45 cases); Young's modulus 18% low and 21% (29 cases); index 1% high and 3% (34 cases); dielectric constant κ 3% low and 37% (76 cases); Tauc gap 13% low and 23% (31 cases, and 1 with no value). Over amorphous materials of all sorts, they were 1% high and 2% for 50 bond lengths, and 1% high and 13% for 53 coordination numbers. No formation energy or thermal conductivity was compared.", "properties": {"density": {"bar": "met", "least_change_taken_as_resolved": "12%"}, "Young's modulus": {"bar": "missed, with an error in a change of 21% (23% among films), against a bar of 11% and 64% for predicting no change", "least_change_taken_as_resolved": "26%"}, "refractive index": {"bar": "missed, with an error in a change of 4.1% among films, against a bar of 3.5% and 19% for predicting no change", "least_change_taken_as_resolved": "7%"}, "dielectric constant κ": {"bar": "missed, with an error in a change of 37% (45% among films), against a bar of 15% and 90% for predicting no change", "least_change_taken_as_resolved": "57%"}, "Tauc gap": {"bar": "missed, with an error in a change of 23%, against a bar of 9% and 39% for predicting no change", "least_change_taken_as_resolved": "26%"}, "mean bond length": {"bar": "missed, with an error in a change of 2.7% among films, against a bar of 2% and 22% for predicting no change", "least_change_taken_as_resolved": "4%"}, "mean coordination number": {"bar": "missed, with an error in a change of 13% (15% among films), against a bar of 10% and 69% for predicting no change", "least_change_taken_as_resolved": "17%"}}}, "atoms_in_the_cell": {"Hf": 27, "O": 66, "Ti": 6}, "density_g_per_cm3": 8.627, "youngs_modulus_gpa": 138.454, "mean_coordination": 6.182, "mean_bond_length_angstrom": 2.07, "formation_energy_ev_per_atom": -3.664, "static_dielectric_constant": 21.211, "refractive_index": 2.156, "tauc_gap_ev": 4.512, "bulk_modulus_gpa": 127.081, "shear_modulus_gpa": 52.508, "electronic_dielectric_constant": 4.49, "hse06_gap_between_levels_at_gamma_ev": 4.459, "failures": [], "structure_from_the_learned_potential": {"cubic_cell_side_angstrom": 10.618, "positions_angstrom": {"Hf": [[7.529, 2.214, 0.871], [0.331, 3.136, 5.61], [1.002, 7.748, 4.053], [3.364, 1.11, 7.537], [4.043, 10.319, 4.347], [9.586, 10.128, 2.78], [7.133, 9.493, 4.793], [8.351, 10.337, 9.71], [7.699, 4.924, 5.984], [5.215, 9.793, 9.94], [7.379, 2.144, 4.182], [5.479, 4.493, 2.418], [4.179, 7.086, 4.181], [0.539, 2.248, 0.676], [6.982, 7.422, 1.871], [2.04, 4.108, 8.203], [0.021, 6.57, 7.479], [10.112, 0.004, 6.182], [1.938, 4.89, 2.433], [9.333, 2.863, 8.652], [10.334, 7.452, 0.598], [2.817, 6.764, 10.22], [4.371, 3.486, 10.283], [9.191, 4.923, 2.945], [1.134, 9.873, 8.913], [3.823, 3.497, 5.223], [7.667, 5.511, 9.7]], "O": [[6.271, 8.093, 6.028], [2.603, 6.948, 2.992], [9.213, 9.288, 0.584], [4.734, 2.336, 6.62], [0.31, 0.937, 2.262], [9.314, 6.759, 9.471], [8.452, 9.274, 6.397], [5.574, 3.207, 4.022], [3.077, 2.518, 9.137], [6.021, 0.532, 4.496], [5.248, 0.868, 8.534], [8.018, 5.858, 4.245], [5.567, 2.84, 1.117], [1.466, 0.415, 10.56], [2.138, 2.69, 6.66], [6.756, 0.487, 0.079], [10.533, 9.422, 4.551], [9.366, 1.467, 10.484], [4.084, 10.155, 6.353], [6.96, 9.226, 8.711], [0.62, 1.317, 4.769], [0.314, 5.878, 3.292], [5.732, 6.416, 3.046], [7.546, 3.625, 2.517], [3.732, 4.901, 1.113], [9.937, 1.934, 6.918], [3.908, 7.094, 6.19], [8.249, 4.388, 7.979], [10.574, 3.788, 1.838], [8.139, 1.118, 2.41], [2.651, 10.483, 2.79], [3.808, 4.952, 3.738], [3.919, 7.569, 8.493], [8.619, 0.462, 4.706], [1.478, 0.186, 7.115], [0.626, 6.694, 5.665], [1.334, 8.278, 7.509], [9.18, 3.587, 4.646], [6.42, 6.473, 8.373], [8.768, 6.428, 1.506], [7.971, 8.797, 3.125], [1.301, 6.059, 0.806], [6.257, 8.503, 0.5], [1.259, 8.285, 10.158], [0.195, 4.488, 7.183], [5.222, 8.813, 3.692], [4.138, 0.388, 0.559], [3.369, 1.626, 4.403], [5.748, 5.206, 6.12], [2.269, 2.705, 1.763], [0.238, 8.507, 2.269], [1.736, 3.569, 4.148], [0.574, 3.182, 9.479], [9.862, 10.111, 8.325], [7.837, 1.48, 8.458], [8.653, 6.629, 6.838], [3.243, 9.931, 8.722], [8.386, 3.756, 10.41], [5.917, 3.57, 9.018], [1.484, 5.988, 8.791], [6.432, 5.616, 0.711], [2.73, 8.694, 4.87], [3.634, 8.486, 0.47], [7.229, 2.816, 6.125], [3.787, 5.145, 9.201], [3.348, 4.803, 6.77]], "Ti": [[4.688, 5.978, 7.523], [6.268, 2.25, 7.768], [3.111, 8.605, 7.037], [1.795, 1.642, 3.342], [2.751, 10.053, 0.976], [7.405, 7.972, 7.358]]}}, "structure_relaxed_by_dft": {"cubic_cell_side_angstrom": 10.585, "positions_angstrom": {"Hf": [[7.5, 2.215, 0.859], [0.326, 3.143, 5.595], [1.004, 7.724, 4.047], [3.351, 1.111, 7.507], [4.045, 10.3, 4.33], [9.562, 10.093, 2.765], [7.11, 9.457, 4.773], [8.323, 10.299, 9.682], [7.654, 4.907, 5.949], [5.194, 9.76, 9.903], [7.361, 2.13, 4.163], [5.465, 4.484, 2.414], [4.173, 7.059, 4.173], [0.534, 2.229, 0.671], [6.972, 7.399, 1.873], [2.021, 4.085, 8.194], [0.017, 6.545, 7.465], [10.083, 0.001, 6.165], [1.934, 4.876, 2.424], [9.309, 2.869, 8.616], [10.316, 7.43, 0.598], [2.823, 6.734, 10.202], [4.336, 3.443, 10.278], [9.161, 4.908, 2.922], [1.128, 9.838, 8.888], [3.832, 3.508, 5.223], [7.638, 5.499, 9.673]], "O": [[6.256, 8.044, 6.001], [2.603, 6.934, 2.972], [9.202, 9.277, 0.599], [4.722, 2.352, 6.623], [0.328, 0.93, 2.262], [9.271, 6.78, 9.414], [8.433, 9.24, 6.376], [5.568, 3.199, 4.02], [3.054, 2.487, 9.109], [6.004, 0.538, 4.482], [5.235, 0.853, 8.499], [7.967, 5.853, 4.212], [5.542, 2.824, 1.137], [1.453, 0.415, 10.53], [2.121, 2.681, 6.642], [6.726, 0.493, 0.066], [10.514, 9.391, 4.539], [9.335, 1.463, 10.448], [4.089, 10.124, 6.336], [6.928, 9.197, 8.673], [0.611, 1.323, 4.748], [0.305, 5.873, 3.274], [5.704, 6.406, 3.027], [7.523, 3.61, 2.501], [3.715, 4.897, 1.113], [9.906, 1.927, 6.89], [3.896, 7.078, 6.18], [8.199, 4.379, 7.952], [10.534, 3.754, 1.853], [8.129, 1.112, 2.387], [2.656, 10.461, 2.788], [3.794, 4.944, 3.73], [3.906, 7.54, 8.485], [8.594, 0.446, 4.677], [1.483, 0.173, 7.08], [0.652, 6.638, 5.651], [1.316, 8.254, 7.482], [9.138, 3.598, 4.641], [6.388, 6.432, 8.326], [8.742, 6.393, 1.47], [7.964, 8.755, 3.12], [1.287, 6.027, 0.796], [6.265, 8.481, 0.489], [1.276, 8.26, 10.131], [0.166, 4.46, 7.192], [5.232, 8.789, 3.694], [4.106, 0.412, 0.531], [3.362, 1.63, 4.416], [5.683, 5.151, 6.07], [2.277, 2.71, 1.735], [0.264, 8.481, 2.256], [1.727, 3.563, 4.133], [0.572, 3.177, 9.46], [9.828, 10.089, 8.299], [7.821, 1.468, 8.433], [8.624, 6.594, 6.79], [3.225, 9.9, 8.695], [8.373, 3.753, 10.373], [5.895, 3.551, 9.024], [1.479, 5.974, 8.774], [6.407, 5.589, 0.714], [2.73, 8.674, 4.856], [3.637, 8.47, 0.471], [7.216, 2.798, 6.107], [3.767, 5.105, 9.181], [3.299, 4.805, 6.75]], "Ti": [[4.649, 5.953, 7.512], [6.259, 2.244, 7.756], [3.095, 8.591, 7.004], [1.793, 1.658, 3.343], [2.736, 10.022, 0.979], [7.391, 7.942, 7.329]]}}, "run_times": ["melt and quench on the learned potential PET-MAD-S 1.6 (with VASP's single points, to correct its pressure), 6 runs (99 to 102 atoms): 4,726 to 9,764 s each on 4 vCPUs (AMD EPYC, Intel Xeon).", "r²SCAN+rVV10 relaxation in VASP, 6 runs (99 to 102 atoms): 423 to 1,120 s each on 16 vCPUs (AMD EPYC, Intel Xeon).", "r²SCAN response to a field in VASP, 4 runs (99 to 102 atoms): 1,260 to 2,287 s each on 16 vCPUs (AMD EPYC).", "r²SCAN+rVV10 force constants in VASP, 4 runs (99 to 102 atoms): 701 to 1,479 s each on 16 vCPUs (AMD EPYC, Intel Xeon).", "r²SCAN+rVV10 elastic constants in VASP, 6 runs (99 to 102 atoms): 1,144 to 3,118 s each on 16 vCPUs (AMD EPYC, Intel Xeon).", "HSE06 levels in VASP, 4 runs (99 to 102 atoms): 203 to 546 s each on 16 vCPUs (AMD EPYC, Intel Xeon).", "r²SCAN optical spectrum in VASP, 4 runs (99 to 102 atoms): 660 to 1,753 s each on 16 vCPUs (AMD EPYC, Intel Xeon)."]}